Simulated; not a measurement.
{"formula": "NiPd2As2", "space_group": "Ibam", "property": "optical response and colour of a metal", "method": {"name": "r²SCAN", "program": "dft", "known_error": "In our tests on 21 metals, its reflectance near 633 nm missed the measured one by 4 percentage points in the median, but by 19 to 28 in copper, TiN and AuAl₂, and in an earlier test by 38 in VN."}, "notes": ["The spectrum is that of independent particles, without local fields or spin–orbit coupling. The free electrons' damping isn't calculated, but taken as 0.1 eV. The transitions between bands are smeared by 0.1 eV, and their lifetimes, which would smooth peaks and dips, are left out.", "A reflectance is a flat surface's at normal incidence, and the colour is that of its mirror reflection in daylight. They and ε are means over polarisations. The film is free-standing and has that mean ε, and the sunlight is AM1.5G. The sphere is far smaller than the wavelength, and a value for a range is a mean over photon energy.", "The lowest plasmon is taken as the first energy at which ε₁ rises through zero with an ε₂ under 2, or under 5 if that zero is sharp. The strongest peak of energy loss can lie far higher. Over 8 eV ε₁ often grazes zero, so the plasmon can be many eV wide, and another zero could have counted. Its energy hasn't been tested against measurement."], "values": {"unscreened_plasma_energy_of_free_electrons_eV": 4.58, "least_unscreened_plasma_energy_over_polarisations_eV": 3.75, "polarisation_of_plasmon_and_onset": "along b", "lowest_plasmon_eV": 18.18, "interband_onset_eV": null, "reflectance_percent": {"450 nm": 58, "550 nm": 59, "633 nm": 61, "650 nm": 61}, "permittivity_at_633_nm": {"ε1": -4.3, "ε2": 24}, "interband_ε2": {"0.5 eV": 44, "0.75 eV": 42, "1 eV": 37, "1.25 eV": 35, "1.5 eV": 31, "2 eV": 23, "3 eV": 14, "5 eV": 6.7}, "plasmonic_quality_−ε1/ε2_at_633_nm": 0.18, "colour_CIELAB": {"L*": 81, "a*": 1, "b*": 1, "C*": 2}, "sunlight_absorbed_by_an_opaque_piece_percent": 37, "daylight_through_a_10_nm_film_percent": 20, "width_of_hyperbolic_range_eV": 0.0, "absorption_of_a_small_sphere_in_water_um2_per_um3": {"400 to 700 nm": 14, "700 to 1350 nm": 4.1}, "mean_interband_ε2_from_800_to_2500_nm": 38}, "structure": {"cell": {"a": 6.042, "b": 10.403, "c": 4.884}, "sites": [["Ni", "4a", 0, 0, 0.25], ["Pd", "8j", 0.1343, 0.3879, 0], ["As", "8j", 0.2231, 0.1432, 0]], "relaxed_in": "r²SCAN", "starting_structure": "a guess, made by putting other elements into another crystal's structure, and relaxing or resizing it with learned potentials"}, "ground_state": {"method": "r²SCAN", "program": "dft", "energy_above_hull_meV_per_atom": 0, "magnetic_order": "none"}, "notes_on_the_results": {"notes": ["The free electrons' plasma energy is 4.58 eV (4.4 along a, 5.4 along b and 3.8 along c). The plasmon is given for light polarised along b, where the crystal conducts best. That polarisation's ε₁ first rises through zero at 7.02 eV, but with an ε₂ of 4.1 that is too damped to count as a plasmon. With such a loss a zero counts only if its width is under a fifth of its energy, and this one's width is 4.78 eV. The lowest zero that is sharp, or has little loss, is the plasmon at 18.18 eV.", "For light polarised along b, the ε₂ of the transitions between bands is already over 1 at 0.3 eV, the lowest energy that is looked at, so no onset is given. A clear window, in which it stays under 1 just above the plasmon, is looked for only where the plasmon lies under 5 eV.", "At 633 nm, depending on the polarisation, it reflects 59% along a, 65% along b and 58% along c, a contrast of 7 points.", "The absorption of a small sphere of it in water has no strong, clear peak between 0.5 and 5 eV, but rises to 70 μm² per μm³ by 5 eV. The sphere's plasmon needs ε₁ near −3.5 and a small ε₂.", "From 0.86 eV to 1.87 eV, ε₁ is negative for one polarisation and positive for another, and that is the widest of several such stretches. But to count as hyperbolic it has to be larger in size than ε₂ in both, and no such range is 0.05 eV wide. Within that stretch it comes nearest at 1.16 eV, where ε is 9.5 + 33i along a, −18 + 41i along b and 4.3 + 33i along c."]}, "run_times": {"this_property": ["r²SCAN single point with independent-particle optics (10 atoms, 432 k-points, 162 bands, k·p interpolation between the k-points): 3.3 min on 4 vCPUs (AMD EPYC)."]}}